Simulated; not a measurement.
{"formula": "Sr3Al3N5", "space_group": "P-1", "property": "phonon spectrum", "method": {"name": "harmonic phonons by finite displacements in r²SCAN", "program": "The DFT code for the forces and phonopy 4.13 for the interpolation, with our own scripts for the force constants and sums", "known_error": "In our tests of r²SCAN on insulators without moments, the highest optical frequency at Γ, without any longitudinal shift, was typically 1.3% from the measured one (91 crystals) and the entropy at 298 K 1.2% (62), with nine in ten within about 6 and 4%, but one soft polar mode was 30% too low."}, "notes": ["The force constants are from frozen waves at 8 distinct wavevectors, on a superlattice that is at least 11 Å across.", "The LO–TO splitting is from Born charges and ε∞ found by perturbation theory with r²SCAN.", "The optical frequencies at Γ are without the shift of the longitudinal modes.", "The sums over the modes are given whether or not the crystal survives to each temperature, and leave out anharmonicity and thermal expansion.", "An instability between the calculated wavevectors could be missed, as could a weak one to a uniform strain.", "The Debye temperature is that of a Debye spectrum with the same mean frequency, and can lie far from the usual one, which rests on the sound waves.", "The dispersion's lines are in the reciprocal axes of the conventional cell, and run from Γ up to the wave that doubles the primitive cell. A point with * is interpolated, which is least sure for the lowest branches, and can make a real mode imaginary. At ζ = 0 the longitudinal modes have their shift for that direction.", "Wavevectors q are in the reciprocal axes of the conventional cell.", "The remaining notes are on the crystal's structure and ground state.", "The gap in r²SCAN is typically 20 to 30% too narrow, by our tests."], "values": {"has_imaginary_modes": false, "highest_frequency_cm-1": 818, "optical_frequencies_at_gamma_cm-1": [72, 81, 102, 109, 113, 121, 127, 135, 137, 139, 147, 148, 161, 166, 176, 188, 197, 214, 223, 228, 267, 276, 284, 290, 313, 326, 328, 332, 346, 361, 370, 376, 379, 390, 400, 416, 422, 437, 454, 455, 477, 507, 512, 516, 520, 530, 539, 559, 581, 591, 602, 607, 622, 625, 652, 658, 661, 681, 717, 743, 756, 774, 794], "highest_longitudinal_frequency_at_gamma_cm-1": 818, "frequencies_at_zone_boundary_cm-1": {"q = (1/2, 0, 0)": [51, 70, 82, 87, 95, 101, 105, 114, 117, 121, 130, 140, 144, 152, 165, 166, 173, 186, 196, 203, 218, 229, 252, 263, 268, 269, 296, 308, 320, 330, 335, 336, 361, 363, 367, 375, 376, 388, 422, 430, 441, 447, 451, 479, 493, 513, 530, 533, 541, 551, 562, 575, 587, 601, 612, 639, 651, 662, 662, 704, 708, 723, 738, 761, 771, 792], "q = (0, 1/2, 0)": [53, 65, 80, 88, 96, 102, 104, 114, 117, 132, 138, 141, 144, 153, 154, 160, 169, 176, 180, 212, 223, 236, 248, 249, 260, 271, 280, 306, 316, 328, 345, 355, 364, 367, 381, 382, 388, 405, 420, 429, 444, 450, 466, 478, 486, 512, 517, 521, 522, 545, 568, 575, 576, 606, 607, 630, 646, 652, 670, 701, 706, 717, 742, 772, 782, 803], "q = (1/2, 1/2, 1/2)": [54, 64, 79, 90, 98, 104, 109, 117, 124, 130, 139, 140, 152, 157, 158, 165, 171, 180, 211, 221, 221, 228, 249, 259, 269, 270, 275, 304, 312, 317, 319, 340, 358, 366, 372, 376, 390, 404, 417, 428, 443, 446, 458, 471, 500, 507, 515, 516, 540, 547, 571, 576, 587, 607, 627, 634, 647, 657, 670, 686, 693, 732, 759, 771, 772, 785], "q = (1/2, 1/2, 0)": [55, 61, 83, 88, 102, 104, 105, 118, 119, 125, 136, 147, 147, 150, 152, 165, 177, 200, 215, 218, 228, 241, 241, 253, 254, 271, 293, 301, 306, 315, 330, 333, 360, 365, 366, 385, 391, 405, 409, 436, 446, 450, 468, 471, 491, 495, 507, 522, 545, 546, 552, 574, 585, 620, 630, 638, 639, 669, 673, 690, 707, 727, 738, 767, 778, 787], "q = (0, 1/2, 1/2)": [62, 63, 76, 90, 91, 100, 106, 113, 123, 124, 132, 134, 148, 151, 159, 162, 166, 173, 185, 205, 217, 224, 237, 262, 275, 275, 293, 297, 316, 325, 330, 342, 356, 376, 386, 389, 396, 405, 427, 432, 442, 449, 457, 467, 493, 502, 518, 519, 531, 559, 563, 573, 590, 599, 606, 614, 625, 662, 671, 693, 709, 726, 748, 778, 782, 806], "q = (0, 0, 1/2)": [63, 66, 72, 73, 83, 97, 103, 117, 123, 124, 132, 136, 136, 141, 158, 159, 163, 172, 181, 199, 224, 230, 248, 251, 267, 278, 297, 310, 315, 344, 347, 349, 354, 367, 374, 383, 395, 413, 413, 430, 438, 442, 466, 473, 509, 512, 517, 533, 548, 555, 566, 570, 582, 599, 605, 623, 639, 642, 667, 685, 712, 724, 744, 761, 797, 805], "q = (1/2, 0, 1/2)": [64, 70, 87, 98, 100, 104, 112, 117, 122, 125, 134, 139, 142, 148, 159, 162, 168, 183, 196, 218, 223, 226, 248, 251, 261, 293, 300, 303, 310, 323, 328, 336, 346, 357, 370, 373, 388, 391, 413, 427, 445, 468, 477, 477, 493, 512, 526, 530, 535, 549, 551, 584, 585, 601, 628, 629, 652, 662, 666, 684, 686, 738, 753, 757, 782, 785]}, "dispersion_cm-1": {"(ζ, 0, 0)": {"ζ = 0": [0, 0, 0, 81, 83, 103, 109, 113, 122, 127, 135, 137, 141, 148, 161, 162, 166, 177, 188, 201, 218, 223, 228, 268, 276, 290, 299, 313, 327, 328, 335, 346, 361, 370, 376, 385, 390, 400, 416, 428, 437, 454, 455, 477, 507, 513, 520, 522, 530, 539, 559, 591, 601, 607, 621, 622, 652, 657, 661, 681, 717, 733, 743, 757, 774, 794], "ζ = 1/4*": [47, 52, 71, 77, 99, 101, 105, 109, 123, 129, 132, 134, 141, 148, 155, 167, 173, 176, 186, 205, 222, 222, 245, 264, 274, 289, 291, 305, 313, 333, 338, 346, 358, 363, 370, 380, 385, 402, 420, 427, 434, 452, 458, 475, 494, 512, 526, 530, 538, 550, 564, 569, 595, 610, 614, 638, 641, 655, 675, 686, 713, 729, 741, 759, 772, 794], "ζ = 1/2": [51, 70, 82, 87, 95, 101, 105, 114, 117, 121, 130, 140, 144, 152, 165, 166, 173, 186, 196, 203, 218, 229, 252, 263, 268, 269, 296, 308, 320, 330, 335, 336, 361, 363, 367, 375, 376, 388, 422, 430, 441, 447, 451, 479, 493, 513, 530, 533, 541, 551, 562, 575, 587, 601, 612, 639, 651, 662, 662, 704, 708, 723, 738, 761, 771, 792]}, "(0, ζ, 0)": {"ζ = 0": [0, 0, 0, 72, 81, 106, 109, 113, 123, 127, 137, 139, 140, 148, 149, 161, 166, 176, 188, 210, 223, 228, 241, 275, 276, 288, 290, 313, 327, 328, 333, 346, 362, 370, 376, 379, 390, 400, 416, 428, 441, 454, 460, 477, 507, 516, 518, 520, 532, 539, 559, 582, 591, 602, 622, 622, 649, 652, 661, 681, 713, 717, 743, 770, 794, 794], "ζ = 1/4*": [32, 52, 70, 78, 81, 104, 111, 115, 118, 130, 135, 139, 142, 145, 153, 163, 163, 177, 184, 210, 225, 231, 247, 258, 268, 283, 287, 309, 312, 336, 347, 349, 358, 371, 374, 381, 390, 399, 423, 427, 447, 452, 454, 481, 499, 512, 516, 521, 528, 542, 564, 577, 585, 603, 613, 626, 649, 650, 668, 690, 711, 717, 743, 771, 786, 801], "ζ = 1/2": [53, 65, 80, 88, 96, 102, 104, 114, 117, 132, 138, 141, 144, 153, 154, 160, 169, 176, 180, 212, 223, 236, 248, 249, 260, 271, 280, 306, 316, 328, 345, 355, 364, 367, 381, 382, 388, 405, 420, 429, 444, 450, 466, 478, 486, 512, 517, 521, 522, 545, 568, 575, 576, 606, 607, 630, 646, 652, 670, 701, 706, 717, 742, 772, 782, 803]}, "(0, 0, ζ)": {"ζ = 0": [0, 0, 0, 72, 81, 102, 109, 113, 121, 127, 136, 137, 139, 148, 148, 161, 166, 177, 188, 210, 223, 228, 245, 269, 276, 284, 290, 313, 327, 328, 333, 346, 363, 370, 376, 379, 391, 400, 416, 424, 447, 454, 458, 477, 507, 513, 520, 520, 539, 546, 559, 584, 591, 605, 612, 622, 630, 658, 661, 681, 714, 717, 743, 764, 794, 807], "ζ = 1/4*": [38, 43, 69, 70, 79, 96, 102, 116, 122, 123, 131, 135, 138, 153, 155, 158, 165, 175, 182, 207, 223, 229, 246, 260, 271, 281, 297, 308, 322, 332, 338, 347, 361, 373, 376, 381, 394, 403, 413, 429, 441, 451, 459, 476, 505, 516, 518, 529, 541, 548, 563, 583, 584, 603, 608, 619, 636, 650, 665, 683, 712, 721, 744, 763, 795, 806], "ζ = 1/2": [63, 66, 72, 73, 83, 97, 103, 117, 123, 124, 132, 136, 136, 141, 158, 159, 163, 172, 181, 199, 224, 230, 248, 251, 267, 278, 297, 310, 315, 344, 347, 349, 354, 367, 374, 383, 395, 413, 413, 430, 438, 442, 466, 473, 509, 512, 517, 533, 548, 555, 566, 570, 582, 599, 605, 623, 639, 642, 667, 685, 712, 724, 744, 761, 797, 805]}}, "density_of_states": {"bin_width_cm-1": 50, "percent_of_modes": [1, 7, 12, 8, 6, 6, 7, 8, 6, 5, 7, 6, 6, 5, 4, 4, 0]}, "mean_frequency_cm-1": 376, "mean_frequency_by_element_cm-1": {"Sr": 139, "Al": 425, "N": 489}, "debye_temperature_of_the_mean_frequency_K": 722, "widest_gap_cm-1": 0, "zero_point_energy_meV_per_atom": 70.0, "vibrational_free_energy_meV_per_atom": {"50 K": 70, "100 K": 68, "200 K": 59, "298 K": 43, "600 K": -42, "1000 K": -209}, "vibrational_entropy_J_per_K_mol_atoms": {"50 K": 1.4, "100 K": 5.0, "200 K": 12.5, "298 K": 19.1, "600 K": 33.8, "1000 K": 45.9}, "isochoric_heat_capacity_J_per_K_mol_atoms": {"50 K": 3.1, "100 K": 7.6, "200 K": 14.5, "298 K": 18.5, "600 K": 22.9, "1000 K": 24.2}, "isochoric_specific_heat_at_298_K_J_per_g_K": 0.493, "mean_on_site_force_constant_N_per_m": {"Sr": 123, "Al": 329, "N": 226}, "rms_displacement_along_one_axis_at_298_K_Å": {"Sr": 0.087, "Al": 0.065, "N": 0.079}, "rms_displacement_along_one_axis_at_0_K_Å": {"Sr": 0.041, "Al": 0.043, "N": 0.056}, "rms_displacement_by_axis_at_298_K_Å": {"Sr": {"a": 0.09, "b": 0.088, "c": 0.078}, "Al": {"a": 0.065, "b": 0.067, "c": 0.064}, "N": {"a": 0.079, "b": 0.08, "c": 0.077}}}, "structure": {"cell": {"a": 5.729, "b": 7.249, "c": 8.57, "alpha": 108.91, "beta": 102.72, "gamma": 96.12}, "sites": [["Sr", "2i", 0.1638, 0.1556, 0.2083], ["Sr", "2i", 0.1693, 0.3582, 0.8787], ["Sr", "2i", 0.3115, 0.9229, 0.6085], ["Al", "2i", 0.2006, 0.4615, 0.5758], ["Al", "2i", 0.3891, 0.6144, 0.2912], ["Al", "2i", 0.4104, 0.8178, 0.9735], ["N", "2i", 0.1236, 0.5516, 0.387], ["N", "2i", 0.2706, 0.0194, 0.9111], ["N", "2i", 0.2815, 0.7197, 0.1213], ["N", "2i", 0.3249, 0.225, 0.5317], ["N", "2i", 0.4487, 0.6081, 0.7818]], "relaxed_in": "r²SCAN", "starting_structure": "a calculated one from the Materials Project"}, "ground_state": {"method": "r²SCAN", "program": "dft", "energy_above_hull_meV_per_atom": 0, "magnetic_order": "none"}, "notes_on_the_results": {"notes": ["The zone's boundary is listed only where a wave doubles the cell. The softest mode there has 90% of its kinetic energy on Sr. Sr moves furthest.", "The spectrum has no gap wider than 6 cm⁻¹."]}, "run_times": {"this_property": ["r²SCAN single point, 298 runs: from 12 s (22 atoms, 96 k-points) to 68 s (44 atoms, 48 k-points) on 16 vCPUs, summing to 2.4 h.", "r²SCAN DFPT permittivity and Born charges with their ground state (22 atoms, 54 k-points, further k-points of its own for the field's response): 31 s on 16 vCPUs (AMD EPYC).", "phonopy, phonon spectrum and thermal properties from given force constants (22 atoms): 10 s on 4 vCPUs (AMD EPYC).", "phonopy, phonon density of states from given force constants (22 atoms): 5 s on 4 vCPUs (AMD EPYC).", "phonopy, phonon dispersion from given force constants (22 atoms): 2 s on 4 vCPUs (AMD EPYC).", "Together these used 39 vCPU-hours."]}}